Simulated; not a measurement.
{"formula": "Ti3MoGa", "space_group": "C2/m", "property": "Bader charges", "method": {"name": "r²SCAN, with Bader's analysis of the density", "program": "our DFT code", "known_error": "In our tests on over 100 crystals, our DFT code's and VASP's mean charges of an element differed by 0.01 e in the median, and by about 0.3 e at most, in perchlorates, where our DFT code's match a calculation with all the electrons."}, "notes": ["Sites are numbered by element in the order of the structure's list, and are given only where an element's atoms differ by 0.05 e or more.", "A Bader charge is not an oxidation state: in a salt it's usually smaller, and in an alloy it also counts how the atoms share the space.", "Our own script averages the atoms' charges, and gives any maximum of the density on a bond between two like atoms of a non-metal or metalloid to those atoms.", "Electrons between the atoms, as in an electride, count as an atom's unless the density has a maximum there.", "The remaining notes are on the crystal's structure and ground state.", "r²SCAN can give a metal moments that are too large, or that the real one lacks, and can choose the wrong order."], "structure": {"cell": {"a": 13.579, "b": 4.303, "c": 5.519, "beta": 93.84}, "sites": [["Ti", "4i", 0.0013, 0, 0.2484], ["Ti", "4i", 0.205, 0, 0.6748], ["Ti", "4i", 0.3884, 0, 0.0262], ["Mo", "4i", 0.1942, 0, 0.1666], ["Ga", "4i", 0.3947, 0, 0.5215]], "relaxed_in": "r²SCAN", "starting_structure": "a calculated one from the Alexandria database"}, "values": {"mean_charges_e": {"Ti": 0.86, "Mo": -1.35, "Ga": -1.23}, "charges_of_unlike_sites_e": {"Ti1": 0.65, "Ti2": 1.04, "Ti3": 0.88}, "mean_basin_volumes_Å3": {"Ti": 12.5, "Mo": 22.1, "Ga": 20.8}}, "ground_state": {"method": "r²SCAN", "program": "our DFT code", "energy_above_hull_meV_per_atom": 74, "magnetic_order": "antiferromagnetic"}, "run_times": {"this_property": ["Our DFT code, r²SCAN single point with Bader charges (20 atoms, 288 k-points, spin-polarised): 3.1 min on 16 vCPUs (Intel Xeon)."]}}